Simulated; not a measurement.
{"formula": "CuNiF4", "space_group": "Pc", "property": "spontaneous polarisation and its reversal", "method": {"name": "r²SCAN+U (U = 2.4 eV on Ni), by the Berry phase along a path from a relaxed non-polar structure, at 0 K", "program": "The DFT code, with our own scripts for that structure, the path, the branch and the barrier", "known_error": "No measurement tests this route's polarisation, but those of 22 ferroelectric phases were typically 28% from the measured ones in our tests."}, "notes": ["The polarisation by this route is the change from the reference, a non-polar structure halfway to the reversed crystal, on the one branch that the Berry phase follows over 10 points of a path from there to the crystal, which are interpolated and not relaxed. It is the charge that this route carries, and one that moves other atoms, or turns whole molecules, can give another size or the opposite sign.", "The components add as vectors along the cell's oblique axes, and so aren't projections.", "The reference was relaxed with its symmetry held, and is given with its own axes, origin and order of sites.", "The shifts of the crystal's sites run from the reference to the crystal, and are measured from the mean of the F atoms.", "The ideal field comes from the path's steepest slope of the energy against the polarisation, with the whole crystal turning over at once. Real crystals switch at far lower fields, by moving the walls between domains, if they don't break down first.", "Of two far references that were found, DFT was given only the one that a learned potential, PET-OMat, chose after relaxing each itself. No value here is the potential's.", "References were sought only in the crystal's primitive cell. An antipolar order that needs a larger cell wasn't tried, and could lie far lower, even below the crystal.", "The remaining notes are on the crystal's structure and ground state.", "r²SCAN+U can choose the wrong magnetic order, or give one to a crystal that really has none."], "caution": "Some of these results are doubtful; see the notes after them.", "structure": {"cell": {"a": 5.135, "b": 4.56, "c": 5.708, "beta": 93.51}, "sites": [["Cu", "2a", 0, 0.2501, 0], ["Ni", "2a", 0.4962, 0.2475, 0.7074], ["F", "2a", 0.1741, 0.0066, 0.7103], ["F", "2a", 0.3293, 0.4801, 0.9635], ["F", "2a", 0.6678, 0.0113, 0.9765], ["F", "2a", 0.825, 0.478, 0.7628]], "relaxed_in": "r²SCAN+U (U = 2.4 eV on Ni)", "starting_structure": "a calculated one from the Alexandria database"}, "values": {"spontaneous_polarisation_μC_per_cm2": null, "switching_barrier_upper_bound_meV_per_atom": 310, "polar_well_depth_upper_bound_meV_per_atom": -17.5, "ideal_switching_field_upper_bound_MV_per_cm": 251, "polarisation_by_this_route_μC_per_cm2": 68.2, "its_components_along_the_axes_μC_per_cm2": {"a": 0.1, "c": -68.2}, "quanta_between_branches_μC_per_cm2": {"a": 61.7, "c": 68.6}, "shifts_along_the_polarisation_Å": {"Cu": 1.3, "Ni": 0.12, "F1": -0.57, "F2": -0.43, "F3": 0.52, "F4": 0.48}, "reference_band_gap_eV": 1.37, "reference_energy_above_the_crystal_meV_per_atom": -17.5, "reference_structure": {"space_group": "P2_1/c", "cell": {"a": 5.464, "b": 4.609, "c": 5.695, "beta": 110.48}, "sites": [["Cu", "2a", 0, 0, 0], ["Ni", "2d", 0.5, 0, 0.5], ["F", "4e", 0.1601, 0.2048, 0.3807], ["F", "4e", 0.3456, 0.6942, 0.6612]]}}, "ground_state": {"method": "r²SCAN+U", "program": "dft", "energy_above_hull_meV_per_atom": 24, "magnetic_order": "antiferromagnetic"}, "notes_on_the_results": {"notes": ["The polarisation is given as this route's and not as the crystal's, since a path with a barrier of over 300 meV per atom doesn't show that a field could reverse the crystal.", "Barrier to reversal: at most 310 meV per atom, which is the rise out of the reference, since that lies lower. The crystal needs only 292 meV per atom, or less, to fall into it, over a hump at 42% of the way. The points between the two are interpolated and not relaxed, and another route could be easier.", "The path has a gap at every point that was calculated.", "Another reference, in space group P2/c, lies 48.8 meV per atom above the crystal. It gives no polarisation, since the electrons' state and its Berry phase couldn't be followed smoothly to it.", "The search went on to far references, which take a large shear, or a shift of over 1.2 Å for some atom or 0.56 Å as a root mean square, but any that DFT was given couldn't be relaxed, or changed too far as it relaxed.", "The reference lies below the crystal, so the crystal is at best metastable.", "The remaining notes are on the crystal's structure and ground state.", "The crystal's relaxation began in space group Pnc2 with 12 atoms in the primitive cell, and didn't keep that symmetry.", "Another structure of this formula, one built by analogy with a form of LiCoF₄, in space group P2_1/c, lies 17 meV per atom below the crystal.", "The crystal has moments on Cu, which has no U, and in our tests on such compounds the gap in r²SCAN+U was typically a third of HSE06's."]}, "run_times": {"this_property": ["r²SCAN+U relaxation, 7 runs (12 atoms, spin-polarised): from 11 s (72 k-points, 2 steps) to 45 s (72 k-points, 10 steps) on 16 vCPUs (Intel Xeon), summing to 3.5 min.", "r²SCAN+U single point, 2 runs (12 atoms, spin-polarised): 29 s (256 k-points) and 48 s (294 k-points) on 16 vCPUs (Intel Xeon).", "r²SCAN+U single point with band energies, 4 runs (12 atoms, spin-polarised): from 21 s (294 k-points, bands at 236 k-points) to 54 s (256 k-points, bands at 126 k-points) on 16 vCPUs, summing to 2.6 min.", "r²SCAN+U single point with Berry-phase polarisation, 23 runs (12 atoms, 180 k-points, spin-polarised): 15 to 55 s each on 16 vCPUs, summing to 14 min.", "The learned potential PET-OMat, screening of polarisation-switching paths (12 atoms, 2 paths): 19 s on 4 vCPUs (AMD EPYC).", "r²SCAN+U relaxation, with its SCF unconverged (12 atoms, 72 k-points, spin-polarised): 94 s on 16 vCPUs (Intel Xeon).", "r²SCAN+U relaxation, unconverged (12 atoms, 72 k-points, spin-polarised, 30 steps): 28 min on 16 vCPUs (Intel Xeon).", "Together these used 14 vCPU-hours."]}}